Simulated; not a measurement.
{"formula": "YPd6P4", "space_group": "P-6m2", "property": "orbital make-up of the electronic states", "method": {"name": "r²SCAN, with Löwdin's projections of the states", "program": "our DFT code", "known_error": "In our tests on 61 crystals, our DFT code and VASP agreed within 0.05 eV on a centre and 1 point on a share nine times in ten, but another choice of orbitals often changes a share by 10 to 60% of itself, and typically moves a centre by 0.1 eV, or by 0.3 for an early metal's d and 0.7 for a metal's p."}, "notes": ["Our DFT code projects the states on free atoms' orbitals, made orthogonal by Löwdin's method, and our own script averages over energy, so counts and shares are approximate.", "A shell's centre is the mean energy of the middle 80% of its filled states, over all its element's atoms, and its marks are the means around their 10% and 90% points. Its count includes its share of the bonds, so a formally empty shell has one too.", "Energies are from the Fermi level, and states are counted down to −12 eV, or −17 for Y 4d and P 3p. A shell may have gaps between its marks, so its centre is a mean and needn't be a level. Weight in a distant band can pull a mark far out, and the centre too.", "Densities of states are of both spins, and are converged to about 5%, except beside narrow peaks and in dips. Those at the Fermi level are averaged over about 0.1 eV, so beside a steep edge they take in its tail.", "The rest of the states lies in shells that aren't named, such as most elements' outer s, or in no orbital, as between the atoms. Most metals' empty p shells aren't projected on, so their neighbours' counts and shares take in part of that weight.", "The d shell of Y is wide enough to take in part of the neighbours' states, so its weight in the filled states and at the Fermi level can be too high."], "values": {"filled_shells": {"Y 4d": {"electrons_per_atom": 2.1, "centre_eV": -3.56, "lower_mark_eV": null, "upper_mark_eV": -0.6}, "Pd 4d": {"electrons_per_atom": 9.2, "centre_eV": -3.91, "lower_mark_eV": -6.2, "upper_mark_eV": -1.8}, "P 3p": {"electrons_per_atom": 3.6, "centre_eV": -4.77, "lower_mark_eV": -7.0, "upper_mark_eV": -0.9}}, "states_at_the_fermi_level_per_eV_per_atom": 0.36, "mean_states_per_eV_per_atom_in_ranges_from_the_fermi_level": {"−1.5 to 0 eV": 0.46, "−0.3 to 0 eV": 0.49, "0 to 0.3 eV": 0.5, "0 to 1.5 eV": 0.44}, "shares_at_the_fermi_level_percent": {"Pd 4d": 41, "P 3p": 37, "Y 4d": 8, "the rest": 14}, "states_at_the_fermi_level_per_eV_per_atom_of_its_element": {"Y 4d": 0.3, "Pd 4d": 0.27, "P 3p": 0.36}}, "structure": {"cell": {"a": 7.157, "c": 3.839}, "sites": [["Y", "1a", 0, 0, 0], ["Pd", "3j", 0.5353, 0.4647, 0], ["Pd", "3k", 0.1948, 0.8052, 0.5], ["P", "1c", "1/3", "2/3", 0], ["P", "3k", 0.8157, 0.1843, 0.5]], "relaxed_in": "r²SCAN", "starting_structure": "a calculated one from the Alexandria database"}, "ground_state": {"method": "r²SCAN", "program": "our DFT code", "energy_above_hull_meV_per_atom": 103, "magnetic_order": "none"}, "notes_on_the_results": {"notes": ["Part of Y 4d lies far down, among the s bands, which pull its lower mark down to −9.6 eV, so that isn't given as a value.", "Within 1.5 eV of the Fermi level the density of states, per eV and atom and averaged over about 0.1 eV, is highest (0.63) at +0.60 eV. Within 1.5 eV of the Fermi level it is lowest (0.24) at +1.20 eV."]}, "run_times": {"this_property": ["Our DFT code, r²SCAN single point with density of states (11 atoms, 324 k-points, 2,057-point k-mesh for the density of states): 21 s on 16 vCPUs (AMD EPYC)."]}}